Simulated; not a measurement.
{"formula": "Bi2ZnVO6", "space_group": "P4mm", "property": "a calculation that gave no result", "of": {"calculation": "magnetocrystalline anisotropy", "settings": {"functional": "r2SCAN", "self-consistent": false}}, "method": {"name": "magnetocrystalline anisotropy, for the crystal as relaxed in r²SCAN+U (U = 1 eV on V)", "program": "dft"}, "notes": ["The remaining notes are on the crystal's structure and ground state.", "With spin–orbit coupling a gap in r²SCAN+U is usually too narrow, so it needn't be nearer the real one than the gap without.", "r²SCAN+U can choose the wrong magnetic order, or give one to a crystal that really has none.", "A U can give moments to a compound with one d electron that really has none, as it does the metal SrVO₃, and VO₂, whose ions really pair."], "structure": {"cell": {"a": 5.254, "c": 4.845}, "sites": [["Bi", "2c", 0.5, 0, 0], ["Zn", "1a", 0, 0, 0.445], ["V", "1b", 0.5, 0.5, 0.4199], ["O", "1a", 0, 0, 0.8332], ["O", "1b", 0.5, 0.5, 0.768], ["O", "4d", 0.2601, 0.2601, 0.2728]], "relaxed_in": "r²SCAN+U (U = 1 eV on V)", "starting_structure": "a calculated one from the Alexandria database"}, "ground_state": {"method": "r²SCAN+U", "program": "dft", "energy_above_hull_meV_per_atom": 39, "magnetic_order": "antiferromagnetic"}, "notes_on_the_results": {"notes": ["The anisotropy is not settled, since the spins' response to spin–orbit coupling could not be solved in second variation. Self-consistent runs, which don't need that response, weren't made."]}, "run_times": {"this_calculation": ["r²SCAN single point with force-theorem magnetic anisotropy, stopped by an error (20 atoms, 45 k-points, spin-polarised): 50 s on 16 vCPUs (Intel Xeon).", "r²SCAN single point (20 atoms, 45 k-points, spin-polarised): 36 s on 4 vCPUs (Intel Xeon).", "pymatgen, Ewald sums of magnetic dipoles: 1 s on 4 vCPUs (Intel Xeon).", "Together these used 16 vCPU-minutes."]}}